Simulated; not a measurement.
{"property": "capture of carriers at a defect's level", "host": "α-quartz SiO₂", "formula": "SiO2", "space_group": "P3_221", "defect": "As on a site of Si next to P on a site of Si", "symbol": "As_Si–P_Si", "level": "(-1/-2)", "method": "Every value is calculated by DFT, and not measured, in our plane-wave PAW DFT code. Each is under its method's name: the screened hybrid HSE06; DD-r²SCAN, which is r²SCAN with a share of 1/ε∞ = 0.417 of unscreened exact exchange; the middle-range hybrid HISS; or plain r²SCAN, whose gap is too narrow. The cell has 144 sites, on r²SCAN's lattice, with one mean-value k-point and smooth cutoffs centred on 510 eV (HSE06 and HISS) and 540 eV (DD-r²SCAN and r²SCAN). Each charge's start came from a search of many sites, shapes and spins in r²SCAN and HSE06, on an earlier build. HSE06 relaxed those starts. To find two states that a downhill path joins, one charge's structure is then given the other charge and relaxed. Each method relaxed both states at those spins, and followed each along the line through the minima, with closed shells kept unpolarised. Lower electronic states were searched for at both minima's structures, and not at the other points. The points take a looser SCF tolerance than the default, which moved a test's energy by under 0.2 meV. Where the carrier leaves its orbital on the defect, the difference of the two curves is extended as a straight line. Levels have Kumagai and Oba's correction (Phys. Rev. B 89, 195205), and count from that method's own band edges. The ions beyond the cell are added, as a second vibration that a point charge displaces, to the relaxation energies, Huang–Rhys factors, light, barriers and cross-sections. Cross-sections follow Alkauskas, Yan and Van de Walle (Phys. Rev. B 90, 075202), on each method's anharmonic curves. All take HSE06's electron–phonon coupling with the bands within 26 meV of the edge, uncorrected for the cell's charge, and a point charge's Sommerfeld factor at HSE06's harmonic mean mass. That analysis is by our own code. There is no spin–orbit coupling, dispersion term, vibrational entropy or narrowing of the gap by vibrations.", "lab_check": {"result": "This kind missed most of the marks that were set before it was compared with measurements. Only its levels passed. The figures are HSE06's, mostly for Si, Ge and GaN, and no gate oxide or silicon nitride was checked.", "levels": "Passed in HSE06 and DD-r²SCAN, and missed in the other two. 55 of 57 were found, and missed by 0.13 eV on average (10% of the gap), and by up to 0.67. DD-r²SCAN's missed by 0.13, HISS's by 0.18 and r²SCAN's by 0.28. Differences within a host missed by 0.14 eV, which is 90% of their mean size, though those over 0.2 eV had the right sign in 93% of pairs. The only three in oxides (Ga₂O₃ and ZnO) were all about 0.4 eV too shallow (34 to 71% of their depth). HSE06's gaps of GaN and AlN are 8% too narrow, and the other hybrids' 5 to 16% too wide. Oxides' gaps may be further off.", "relaxation_energies": "Missed. 20 were too large by 0.17 eV on average (53% of the measured mean), as an offset and not a factor, and the other hybrids' were larger still. In GaN about 0.07 eV of that comes from how the measured ones are defined. Changes within a host were good to 28%, and those over 0.1 eV had the right sign in 96% of pairs. Ten phonon energies were 37% too low, largely as they leave out the ions beyond the cell.", "light": "Missed. All 16 energies were too low, by 0.45 eV on average (17%; DD-r²SCAN's missed by 12% and HISS's by 11%) and by up to 1.3 in ZnO, though changes over 0.2 eV within a host all had the right sign. Ten widths in GaN were within 11% on average, but their order was unreliable.", "cross_sections": "Missed badly. 30 of 44 got a value. The 16 that release under three times their relaxation energy were off by a median factor of 10, and by up to 10⁵. The other 14 were off by a median factor of about 6,000, and by up to 10¹⁰ or more, nearly all too low, as were all 7 at attractive centres.", "barriers": "Missed. The cross-sections' own had a value for only 11, which missed by 0.02 eV on average, or as much as their size. Of the 16 classical barriers on the curves, 8 were under 0.1 eV, and the rest were 0.12 to 2.3 eV. So a high barrier or a small cross-section here doesn't show that the real capture is slow."}, "known_error": "A random sample, of 69 levels of 25 defects, was repeated in HSE06 in a cell about twice as large, at one k-point. In gaps over 2 eV the levels moved by 0.3% of the gap on average, the relaxation energies by 1.5% of their mean and the barriers by 5% of theirs. In narrower gaps those were 1.3%, 7% and 27%, the last mostly in a few cases. Cross-sections typically moved under twofold, but at worst by over 10⁵ (in Ge). By the later, fuller set of those repeats, about one in nine distances between the minima, and one in seven Huang–Rhys factors, moved by 10% or more. Searching 26 crossings in all coordinates changed their barriers by about 20% of their mean, and lowered 5 by over 0.1 eV. In a small cell, VASP's HSE06 repeated 172 sums of the two relaxation energies to 0.3% of their mean in the wider gaps, and to 0.5% in the narrower. In one more it ended in another electronic state, and was 55% higher. A barrier that rests on an extended curve is rough. Searching 61 defects again, with three times the random moves, found a lower state at 7 of their 183 stable charges (4%).", "definitions": "Q is the mass-weighted distance along the straight line from the higher charge's minimum (x = 0) to the lower's (x = 1). A charge's relaxation energy is its energy at the other's structure above its own minimum. Its phonon energy is from the cell's curvature along Q about that minimum, and its Huang–Rhys factor counts the phonons in its relaxation. A barrier on the curves is the least classical energy at which the two states meet, with the carrier at its band's edge. Tunnelling or a crossing off the line can make a real activation energy far lower, and a repulsive centre's field adds to it. Marcus's is (released − λ)²/4λ, for the mean relaxation energy λ, where the two are within twofold. A capture is inverted if it releases more than the final charge's relaxation energy. Light's energies are vertical ones, between the level and that band's edge. They're given where they lie in the gap and both charges keep the carrier on the defect, and don't show that it glows. A width is at half height, for a Gaussian. It takes one vibration along the line for all those in the cell, and so is narrower than they would give wherever soft and stiff ones both take part. A cross-section is for direct capture by many phonons alone, into one final structure, and is the coefficient over √(3kT/m), with the density-of-states mass. It leaves out capture through excited or hydrogen-like states, other vibrations, Auger capture and light, so a real one can be far larger. The carrier is taken to be in its band, though many oxides trap holes by themselves. A host's atom between the sites, with an empty site beside it, has sometimes just swung aside by about 1 Å, with its bonds whole. A small v is a vacancy.", "notes_with_values_in_HSE06_unless_they_name_another_method": ["Some of these results are doubtful; see the notes after them."], "band_gap_eV": {"HSE06": 7.82, "DD-r²SCAN": 10.58, "HISS": 8.97, "r²SCAN": 6.61}, "level_above_valence_band_eV": {"HSE06": 4.31, "DD-r²SCAN": 6.06, "HISS": 4.91, "r²SCAN": 3.52}, "distance_between_the_minima_u½Å": {"HSE06": 3.81, "DD-r²SCAN": 3.47, "HISS": 3.66, "r²SCAN": 3.99}, "longest_move_of_an_atom_Å": {"HSE06": 0.27, "DD-r²SCAN": 0.2, "HISS": 0.22, "r²SCAN": 0.31}, "part_of_each_relaxation_energy_from_ions_beyond_the_cell_eV": 0.33, "states": [{"charge": -1, "net_spin_μB": 1, "structure_in_HSE06": "One As lies 0.50 Å from a 4-fold site of Si, with 3 O at 1.75 to 1.80 Å. One P lies between the sites, with 3 O at 1.61 to 1.63 Å. One O lies between the sites, with 2 Si at 1.68 to 1.82 Å and 1 O at 1.99 Å. A 4-fold site of Si is empty, 2.69 Å from the As, 1.29 Å from the P and 3.75 Å from the O. A 2-fold site of O is empty, 1.24 Å from the As, 2.88 Å from the P and 3.51 Å from the O. The two empty sites are 1.61 Å apart.", "relaxation_energy_eV": {"HSE06": 1.63, "DD-r²SCAN": 2.03, "HISS": 1.86, "r²SCAN": 1.3}, "phonon_energy_meV": {"HSE06": 31, "DD-r²SCAN": 35, "HISS": 33, "r²SCAN": 28}, "Huang_Rhys_factor": {"HSE06": 45.0, "DD-r²SCAN": 51.0, "HISS": 49.0, "r²SCAN": 37.0}}, {"charge": -2, "net_spin_μB": 0, "structure_in_HSE06": "One As lies 0.60 Å from a 4-fold site of Si, with 3 O at 1.74 to 1.82 Å. One P lies between the sites, with 3 O at 1.61 to 1.63 Å. One O lies between the sites, with 2 Si at 1.68 to 1.75 Å. A 4-fold site of Si is empty, 2.62 Å from the As, 1.31 Å from the P and 3.66 Å from the O. A 2-fold site of O is empty, 1.22 Å from the As, 2.90 Å from the P and 3.48 Å from the O. The two empty sites are 1.61 Å apart.", "relaxation_energy_eV": {"HSE06": 2.18, "DD-r²SCAN": 2.33, "HISS": 2.29, "r²SCAN": 2.07}, "phonon_energy_meV": {"HSE06": 33, "DD-r²SCAN": 37, "HISS": 35, "r²SCAN": 31}, "Huang_Rhys_factor": {"HSE06": 59.0, "DD-r²SCAN": 56.0, "HISS": 58.0, "r²SCAN": 59.0}}], "electron_capture": {"reaction": "As_Si–P_Si(-1) + e⁻ → As_Si–P_Si(-2)", "centre": "repulsive", "energy_released_eV": {"HSE06": 3.51, "DD-r²SCAN": 4.52, "HISS": 4.06, "r²SCAN": 3.09}, "Marcus's_barrier_eV": {"HSE06": 0.34, "DD-r²SCAN": 0.63, "HISS": 0.47, "r²SCAN": 0.29}, "emitted_light_eV": {"HSE06": 1.33, "DD-r²SCAN": 2.2, "HISS": 1.77, "r²SCAN": 1.02}, "its_width_at_0_K_eV": {"HSE06": 0.76, "DD-r²SCAN": 0.82, "HISS": 0.79, "r²SCAN": 0.73}, "absorbed_light_that_frees_the_carrier_eV": {"HSE06": 5.14, "DD-r²SCAN": 6.56, "HISS": 5.92, "r²SCAN": 4.39}, "doubts_on_the_cross_section": "A point charge overstates the repulsion of so heavy or weakly screened a carrier.", "direct_multiphonon_cross_section_at_300_K_cm²": {"HSE06": 1.8e-22, "DD-r²SCAN": "under 1e-24", "HISS": 1.3e-23, "r²SCAN": 8e-22}, "in_HSE06": {"coupling_eV_per_u½Å": 0.03, "coupling_taken_at": "As_Si–P_Si(-1)", "Sommerfeld_factor_at_300_K": 3.5e-05, "coefficient_at_300_K_cm³_per_s": 2.9e-15, "cross_section_cm²": {"150 K": 1.7e-24, "450 K": 2.3e-21}, "its_activation_energy_near_300_K_eV": 0.17}}, "hole_capture": {"reaction": "As_Si–P_Si(-2) + h⁺ → As_Si–P_Si(-1)", "centre": "attractive", "energy_released_eV": {"HSE06": 4.31, "DD-r²SCAN": 6.06, "HISS": 4.91, "r²SCAN": 3.52}, "barrier_rests_on_an_extended_curve_in": "HSE06, DD-r²SCAN and HISS", "barrier_on_the_curves_eV": {"HSE06": "0.8 to over 2.5, by where the extension begins", "r²SCAN": "not found, as the level stops moving"}, "Marcus's_barrier_eV": {"HSE06": 0.76, "DD-r²SCAN": 1.72, "HISS": 0.97, "r²SCAN": 0.5}, "emitted_light_eV": {"HSE06": 2.68, "DD-r²SCAN": 4.02, "HISS": 3.05, "r²SCAN": 2.22}, "its_width_at_0_K_eV": {"DD-r²SCAN": 0.71, "r²SCAN": 0.53}, "absorbed_light_that_frees_the_carrier_eV": {"HSE06": 6.49, "DD-r²SCAN": 8.38, "HISS": 7.2, "r²SCAN": 5.59}, "no_cross_section": "No usable electron–phonon coupling was obtained."}, "agreement_between_methods": {"the_level_lies": {"in the gap's upper half": "HSE06, DD-r²SCAN, HISS and r²SCAN"}, "the_lower_barrier_on_the_curves_is": {"the electron's": "DD-r²SCAN and HISS"}, "the_electron's_capture_is": {"inverted": "HSE06, DD-r²SCAN, HISS and r²SCAN"}, "the_hole's_capture_is": {"inverted": "HSE06, DD-r²SCAN, HISS and r²SCAN"}, "range_of_λ_among_the_hybrids_as_percent_of_its_mean": 13}, "atoms_in_HSE06": {"orbital_that_takes_the_carrier": "By Löwdin's projections at x = 0.5 and one k-point, which can make like atoms differ, it has 47% on O1 (mostly p) and 45% on O8 (mostly p), and 1% on the half of the atoms that is furthest from the defect.", "bonds_and_near_distances_that_change_most_Å_from_-1_to_-2": ["Si1–Si2 2.866 → 2.574", "O1–O8 1.99 → 2.25", "Si1–O8 1.839 → 1.752", "O12–Si2 1.681 → 1.759", "Si2–O1 1.822 → 1.750", "Si1–O9 1.667 → 1.735", "Si1–O11 1.645 → 1.691"], "columns": "atom | place at x = 0, in Å from the defect's middle | move to x = 1, in Å | moments at x = 0 and 1, in μB | Bader charges likewise", "nearest_atoms": ["As1 | 1.63 0.00 -0.59 | -0.12 -0.02 -0.05 | 0.00 0.00 | 1.99 1.99", "P1 | -1.52 0.53 1.65 | 0.01 0.01 0.04 | 0.00 0.00 | 2.37 2.37", "O1 | -0.65 -0.39 -2.62 | -0.10 0.21 0.08 | 0.47 0.00 | -1.26 -1.65", "O2 | -0.04 1.13 1.86 | 0.03 0.00 0.03 | 0.00 0.00 | -1.63 -1.63", "O3 | -1.20 -1.04 1.91 | 0.01 0.01 0.04 | 0.00 0.00 | -1.62 -1.63", "O4 | -1.60 0.51 0.03 | 0.01 0.03 0.06 | 0.00 0.00 | -1.61 -1.62", "Si1 | -0.44 0.09 -4.22 | -0.05 -0.09 0.04 | 0.01 0.00 | 3.35 3.33", "O5 | 1.21 1.55 -1.27 | 0.04 0.02 -0.01 | 0.01 0.00 | -1.48 -1.47", "O6 | 2.22 -0.69 -2.11 | -0.01 -0.01 -0.01 | 0.00 0.00 | -1.49 -1.49", "O7 | 3.24 0.52 0.00 | -0.13 -0.08 0.07 | 0.00 0.00 | -1.49 -1.51", "Si2 | -1.78 -1.82 -2.55 | 0.12 0.15 -0.07 | 0.01 0.00 | 3.34 3.33", "O8 | -1.16 -1.60 -4.11 | -0.10 0.03 -0.13 | 0.46 0.00 | -1.27 -1.65", "O9 | -0.08 1.64 -3.73 | 0.23 -0.05 -0.14 | 0.01 0.00 | -1.66 -1.66", "O11 | 0.95 -0.35 -4.98 | -0.06 -0.12 -0.06 | 0.00 0.00 | -1.67 -1.67", "O12 | -2.73 -3.14 -2.99 | 0.11 0.01 0.08 | 0.00 0.00 | -1.67 -1.66"]}, "curves_in_HSE06": {"columns": "x | Q in u½Å | the cell's energy in eV above its own minimum, of As_Si–P_Si(-1) | of As_Si–P_Si(-2). Brackets mark a point that the curve leaves out, as one charge's electrons are changing their state there or before it, and a dash one that wasn't obtained.", "points": ["-1.19 | -4.52 | 2.614 | (8.111)", "-0.89 | -3.37 | 1.412 | (6.389)", "-0.59 | -2.25 | 0.610 | 4.649", "-0.29 | -1.12 | 0.148 | 3.096", "0.00 | 0.00 | 0.000 | 1.851", "0.25 | 0.95 | 0.102 | 1.044", "0.50 | 1.90 | 0.399 | 0.466", "0.75 | 2.86 | 0.846 | 0.117", "1.00 | 3.81 | (1.299) | 0.000", "1.27 | 4.85 | (1.720) | 0.143", "1.56 | 5.94 | (2.232) | 0.605", "1.85 | 7.04 | – | 1.406", "2.14 | 8.17 | – | 2.608"]}, "host_crystal": {"primitive_cell_Å": ["4.9192 0.0000 0.0000", "-2.4596 4.2602 0.0000", "0.0000 0.0000 5.4160"], "supercell_matrix": [[-2, 1, 0], [-2, -3, 0], [2, 1, 2]], "nearest_image_Å": 13, "means_over_directions_in_r²SCAN": {"optical_permittivity": 2.4, "static_permittivity": 4.5, "mean_longitudinal_optical_phonon_meV": 124}, "masses_of_one_band_and_valley_in_HSE06": {"electron": {"density_of_states": 0.49, "harmonic_mean": 0.49}, "hole": {"density_of_states": 4.2, "harmonic_mean": 3.0}}}, "notes_on_the_results": {"notes_with_values_in_HSE06_unless_they_name_another_method": ["This As_Si–P_Si(-1) lies 2.00 eV above the lowest that was found at that charge, and so is metastable. The level between the two charges' lowest states is at 6.31 eV from the valence band's edge.", "In As_Si–P_Si(-1), P has left its site.", "As_Si–P_Si(-1) is never the lowest charge (a negative U), by at least 0.53 eV: 0 and -2 are equal at 6.84 eV from the valence band's edge.", "In As_Si–P_Si(-2), P has left its site.", "In HSE06 the range of the hole's barrier includes an extension from a point at which two orbitals seem to mix, which tends to be too high.", "In HSE06 and HISS the carrier changes its orbital on the defect between the minima. The curves keep to one orbital, so barriers beyond that change are less sure.", "In r²SCAN the level stops moving along the line before it reaches the valence band. An excited state, which an extended curve may follow, or other motions could still take it there, so this doesn't show that holes are captured slowly.", "A level that involves a strongly relaxed state can depend on the cell. "]}, "run_times": ["HSE06 relaxation and search for lower electronic states in our DFT code, 4 runs (144 atoms): 17 to 28 s each on one H100.", "HSE06 in our DFT code: both charges' relaxations, the points of both curves, and the searches for lower electronic states (144 atoms): 140 s on one H100.", "HSE06 relaxation of the perfect supercell, and band edges in the primitive cell, in our DFT code (144 atoms): 15 s on one H200.", "HSE06 electron–phonon couplings with the band edges in our DFT code (144 atoms): 122 s on one H100.", "DD-r²SCAN in our DFT code: both charges' relaxations, the points of both curves, and the searches for lower electronic states (144 atoms): 244 s on one H100.", "DD-r²SCAN relaxation of the perfect supercell, and band edges in the primitive cell, in our DFT code (144 atoms): 14 s on one H200.", "HISS in our DFT code: both charges' relaxations, the points of both curves, and the searches for lower electronic states (144 atoms): 185 s on one H100.", "HISS relaxation of the perfect supercell, and band edges in the primitive cell, in our DFT code (144 atoms): 24 s on one H200.", "r²SCAN in our DFT code: both charges' relaxations, the points of both curves, and the searches for lower electronic states (144 atoms): 563 s on 32 vCPUs (AMD EPYC 9755).", "r²SCAN relaxation of the perfect supercell, and band edges in the primitive cell, in our DFT code (144 atoms): 10 s on 32 vCPUs (AMD EPYC)."]}